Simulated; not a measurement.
{"formula": "BaSiSe3", "space_group": "C2/m", "property": "spin–orbit splittings at the band edges", "method": {"name": "r²SCAN with spin–orbit coupling", "program": "dft", "known_error": "In our tests on 11 semiconductors with no atom heavier than tellurium, r²SCAN's split-off energies were typically 5% under the measured ones (in Carrier and Wei, arXiv:cond-mat/0403409), while its gaps are usually too narrow, and its spin splittings have had only one test against measurement (Sakano et al., arXiv:1205.3005)."}, "notes": ["The bands, and so the gap, were made self-consistent with spin–orbit coupling, with no atom moved.", "The crystal has an inversion, which with time reversal keeps every level twofold, so no band's spins are split.", "Coordinates of k are in the reciprocal axes of the conventional cell.", "The remaining notes are on the crystal's structure and ground state.", "The gap in r²SCAN+rVV10 is typically 20 to 30% too narrow, by our tests."], "values": {"r²SCAN_gap_without_the_coupling_eV": 2.5, "r²SCAN_gap_with_the_coupling_eV": 2.5, "valence_top_at": "near k = (0.28, 0, 0.2)", "conduction_bottom_at": "zone-boundary point k = (0.5, 0.5, 0)", "valence_spin_splitting_meV": 0, "valence_spin_splitting_coefficient_α_eV_Å": 0, "conduction_spin_splitting_meV": 0, "conduction_spin_splitting_coefficient_α_eV_Å": 0}, "structure": {"cell": {"a": 11.265, "b": 9.423, "c": 5.338, "beta": 92.54}, "sites": [["Ba", "4i", 0.1806, 0, 0.7527], ["Si", "4g", 0, 0.336, 0], ["Se", "4i", 0.3928, 0, 0.2218], ["Se", "8j", 0.1241, 0.2076, 0.241]], "relaxed_in": "r²SCAN+rVV10", "starting_structure": "a calculated one from the Alexandria database"}, "ground_state": {"method": "r²SCAN+rVV10", "program": "dft", "energy_above_hull_meV_per_atom": 22, "magnetic_order": "none"}, "notes_on_the_results": {"notes": ["Without the coupling, neither edge is a threefold level that lies clear of the other bands, so no split-off energy is given."]}, "run_times": {"this_property": ["r²SCAN single point, 2 runs (10 atoms): 8 s (30 k-points) and 16 s (147 k-points) on 4 vCPUs (AMD EPYC).", "r²SCAN single point with band energies (10 atoms, 30 k-points, bands at 78 k-points): 11 s on 16 vCPUs (AMD EPYC).", "r²SCAN single point with band energies, 4 runs (10 atoms, 30 k-points): from 7 s (bands at 9 k-points) to 16 s (bands at 42 k-points) on 4 vCPUs (AMD EPYC), summing to 43 s.", "r²SCAN+SOC single point with band energies (10 atoms, 30 k-points, with a search for the band edges over many further k-points): 13 s on 16 vCPUs (AMD EPYC).", "Together these used 11 vCPU-minutes."]}}